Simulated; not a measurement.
{"formula": "ZnBrF", "space_group": "P2_1/c", "property": "spin–orbit splittings at the band edges", "method": {"name": "r²SCAN with spin–orbit coupling", "program": "dft", "known_error": "In our tests on 11 semiconductors with no atom heavier than tellurium, r²SCAN's split-off energies were typically 5% under the measured ones (in Carrier and Wei, arXiv:cond-mat/0403409), while its gaps are usually too narrow, and its spin splittings have had only one test against measurement (Sakano et al., arXiv:1205.3005)."}, "notes": ["The bands, and so the gap, were made self-consistent with spin–orbit coupling, with no atom moved.", "The crystal has an inversion, which with time reversal keeps every level twofold, so no band's spins are split.", "Coordinates of k are in the reciprocal axes of the conventional cell.", "The remaining notes are on the crystal's structure and ground state.", "The gap of a halide in r²SCAN+rVV10 is typically 25 to 35% too narrow, by our tests."], "values": {"r²SCAN_gap_without_the_coupling_eV": 4.19, "r²SCAN_gap_with_the_coupling_eV": 4.16, "valence_top_at": "near k = (0.21, 0, 0.22)", "conduction_bottom_at": "Γ", "valence_spin_splitting_meV": 0, "valence_spin_splitting_coefficient_α_eV_Å": 0, "conduction_spin_splitting_meV": 0, "conduction_spin_splitting_coefficient_α_eV_Å": 0}, "structure": {"cell": {"a": 8.154, "b": 4.983, "c": 7.202, "beta": 104.93}, "sites": [["Zn", "4e", 0.1538, 0.1827, 0.2857], ["Br", "4e", 0.3239, 0.1052, 0.6077], ["F", "4e", 0.0473, 0.6454, 0.6837]], "relaxed_in": "r²SCAN+rVV10", "starting_structure": "a calculated one from the Alexandria database"}, "ground_state": {"method": "r²SCAN+rVV10", "program": "dft", "energy_above_hull_meV_per_atom": 98, "magnetic_order": "none"}, "notes_on_the_results": {"notes": ["Without the coupling, neither edge is a threefold level that lies clear of the other bands, so no split-off energy is given."]}, "run_times": {"this_property": ["r²SCAN single point, 2 runs (12 atoms): 14 s (36 k-points) and 31 s (144 k-points) on 4 vCPUs (Intel Xeon).", "r²SCAN single point with band energies (12 atoms, 36 k-points, bands at 93 k-points): 8 s on 16 vCPUs (Intel Xeon).", "r²SCAN single point with band energies, 2 runs (12 atoms, 36 k-points): 10 s (bands at 10 k-points) and 14 s (bands at 24 k-points) on 4 vCPUs (Intel Xeon).", "r²SCAN+SOC single point with band energies (12 atoms, 36 k-points, with a search for the band edges over many further k-points): 14 s on 16 vCPUs (Intel Xeon).", "Together these used 10 vCPU-minutes."]}}